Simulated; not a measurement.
{"formula": "TlCe2Se6", "space_group": "Immm", "property": "plasma frequency and Fermi velocity", "method": {"name": "r²SCAN+rVV10", "program": "The DFT code and BoltzTraP2 26.3.1", "known_error": "In our tests on 28 metals, its plasma frequencies missed the measured ones by 13% in the median and were mostly too high, most of all in the magnets Fe and FeSn, at 1.7 and 2.6 times the measured."}, "notes": ["BoltzTraP2 interpolated the bands from 410 irreducible k-points. The sums over the Fermi surface are at 300 K, without spin–orbit coupling. The plasma frequency is Drude's, unscreened. All electrons are taken to have one mean free path λ, which isn't calculated. Correlations that make electrons heavier are left out.", "These are the figures of the magnetic order that is given, and can change much with that order.", "Where Ce's 4f states lie at the Fermi level, their correlation can make the real velocity and plasma frequency far lower.", "The remaining notes are on the crystal's structure and ground state.", "r²SCAN leaves the 4f electron of trivalent Ce at the Fermi level, which can make an insulator a metal. A partly filled 4f shell has several states in r²SCAN, and a calculation can end in one that is up to 0.1 eV per atom above the lowest.", "r²SCAN+rVV10 can give a metal moments that are too large, or that the real one lacks, and can choose the wrong order."], "caution": "Some of these results are doubtful; see the notes after them.", "values": {"plasma_frequency_eV": 0.61, "rms_fermi_velocity_1e5_m_per_s": 0.84, "resistivity_times_mean_free_path_1e-16_ohm_m2": 119, "lowest_plasma_frequency_eV": 0.07, "highest_plasma_frequency_eV": 1.04, "resistivity_times_mean_free_path_along_best_axis_1e-16_ohm_m2": 40.3, "resistivity_times_mean_free_path_along_worst_axis_1e-16_ohm_m2": null, "spin_polarisation_of_current_percent": 100}, "structure": {"cell": {"a": 4.186, "b": 5.72, "c": 21.262}, "sites": [["Tl", "2a", 0, 0, 0], ["Ce", "4j", 0.5, 0, 0.317], ["Se", "4i", 0, 0, 0.2207], ["Se", "8l", 0, 0.206, 0.4022]], "relaxed_in": "r²SCAN+rVV10", "starting_structure": "a calculated one, made by putting other elements into a structure from the Materials Project or the Crystallography Open Database and relaxing it with the learned potential PET-OMat"}, "ground_state": {"method": "r²SCAN+rVV10", "program": "dft", "energy_above_hull_meV_per_atom": 0, "magnetic_order": "ferromagnetic", "kind_of_order_is_decided_in_this_method": false}, "notes_on_the_results": {"notes": ["The plasma frequency is 1.04 eV along a, 0.10 along b and 0.07 along c, with a root mean square of 0.61.", "The resistivity times λ is 40.3 × 10⁻¹⁶ Ω m² along a, 4800 along b and 8200 along c, with a harmonic mean of 119. A product of over 999 isn't given as a value, since it is only rough, and the k-mesh's noise can make it far too low.", "The mean plasma frequency is 0.61 eV for the majority spin and 0.00 eV for the minority spin, which add in squares. In these sums the two spins have 0.56 and 0.00 states per eV and atom. With one relaxation time, the current's spin polarisation is 100%, in favour of the majority spin.", "A plasma frequency under 0.2 eV may be mostly the k-mesh's noise.", "Its free electrons move almost only along one direction. Such a metal often opens a gap by a Peierls distortion, which needs a larger cell or less symmetry than the relaxation allows.", "The remaining notes are on the crystal's structure and ground state.", "The magnetic order is undecided, since the lowest states are too close to rank with confidence."]}, "run_times": {"this_property": ["r²SCAN+rVV10 single point with band energies, 11 runs (9 atoms, 480 k-points, spin-polarised): from 95 s (bands at 65 k-points) to 4.0 min (bands at 410 k-points) on 16 vCPUs (Intel Xeon), summing to 30 min.", "BoltzTraP2, band interpolation and Boltzmann transport, 3 runs (9 atoms, 6 bands): from 3 s (65 irreducible k-points) to 5 s (410 irreducible k-points) on 4 vCPUs, summing to 11 s.", "Together these used 8.0 vCPU-hours."]}}